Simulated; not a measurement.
{"formula": "VO2", "space_group": "Pbca", "property": "dielectric response", "method": {"name": "r²SCAN+U (U = 1 eV on V) finite displacements for the vibrations and the Born charges, by forces and Berry phases, and HSE06 perturbation theory for the electronic permittivity, at 0 K, in its magnetic order", "program": "dft", "known_error": "In our tests of this method on magnetic insulators in which HSE06 gave a value, most of them with a U, the electronic permittivity was typically 5% from the measured one (12 crystals, whose mean errors reached 10%), and the static one typically 7% (15, many measured at room temperature, whose mean errors reached 21%)."}, "notes": ["Perturbation theory here doesn't take r²SCAN with spin, so the electronic permittivity is HSE06's, on the same structure.", "The indices and the reflectance, at normal incidence, hold well below the gap and above the vibrations, and the polarisability is by Clausius and Mossotti's relation. A single permittivity is a mean over directions, and the single index and the reflectance follow from the mean electronic permittivity. The principal indices are listed lowest first, and the birefringence is their spread.", "Tensors have x along a and y in the plane of a and b, and a Born tensor is that of the atom at its site's listed position, with a row for each direction of the field. An element's sites are numbered in the structure's order.", "The listed frequencies are harmonic, at Γ and transverse, with each degenerate set given once. Stability away from Γ wasn't calculated.", "The remaining notes are on the crystal's structure and ground state.", "A real form can lie above another if it is made at high pressure or temperature. DFT can also misrank two forms, as r²SCAN puts rutile above anatase, and hcp Co above bcc.", "r²SCAN+U can choose the wrong magnetic order, or give one to a crystal that really has none.", "A U can give moments to a compound with one d electron that really has none, as it does the metal SrVO₃, and VO₂, whose ions really pair."], "caution": "Some of these results are doubtful; see the notes after them.", "values": {"static_permittivity": 26.4, "electronic_permittivity": 6.53, "ionic_permittivity": 19.8, "refractive_index": 2.55, "principal_refractive_indices": [2.435, 2.558, 2.666], "birefringence": 0.231, "reflectance_below_the_gap": 0.191, "electronic_polarisability_Å3_per_formula_unit": 4.76, "static_permittivity_tensor": [[19.0, 0, 0], [0, 32.5, 0], [0, 0, 27.6]], "electronic_permittivity_tensor": [[5.93, 0, 0], [0, 7.11, 0], [0, 0, 6.54]], "born_charges_e": [{"site": "V", "mean": 5.19, "tensor": [[4.56, -0.36, 0.51], [-0.05, 5.76, 0.11], [0.68, 1.4, 5.24]]}, {"site": "O1", "mean": -2.7, "tensor": [[-2.91, 0.76, 0.26], [1.41, -2.7, 1.23], [0.39, 0.76, -2.5]]}, {"site": "O2", "mean": -2.48, "tensor": [[-1.65, -0.04, 0.45], [0.04, -3.06, 1.68], [0.46, 2.0, -2.74]]}], "infrared_active_frequencies_cm-1": [157, 188, 201, 239, 280, 289, 289, 328, 329, 340, 358, 366, 408, 415, 417, 444, 506, 509, 548, 581, 612, 681, 811, 843], "permittivity_that_each_adds": [1.92, 1.07, 0.86, 0.3, 1.75, 0.12, 4.94, 0.32, 1.87, 0.48, 0.49, 0.0, 0.56, 0.35, 0.83, 0.32, 0.43, 0.55, 1.2, 0.56, 0.0, 0.76, 0.14, 0.01], "other_optical_frequencies_cm-1": [133, 137, 173, 195, 199, 206, 215, 233, 255, 256, 271, 283, 289, 291, 292, 323, 327, 334, 344, 351, 365, 373, 373, 380, 393, 393, 404, 412, 463, 463, 467, 502, 521, 528, 529, 560, 576, 590, 592, 644, 688, 727, 764, 775, 803], "highest_polar_longitudinal_frequency_cm-1": 893}, "measured": ["Measured on VO2 (P21/c): electronic permittivity 9.7.", "Measured on VO2 (P21/c): electronic permittivity 12 (295 K, infrared micro-transmission).", "Measured on VO2 (low-temperature phase, P21/c): highest zone-centre phonon 710 cm⁻¹ (infrared-active, E perpendicular to a_m, infrared spectroscopy).", "Measured on VO2 (P21/c): refractive index 2.51 (at 630 nm).", "Measured on VO2 (P21/c): refractive index 2.76 (at 3400 nm).", "Measured on VO2 (P21/c): refractive index 2.59.", "Measured on VO2 (monoclinic, P21/c): static permittivity 30 (low-temperature insulating phase, approximate)."], "structure": {"cell": {"a": 5.109, "b": 9.061, "c": 5.32}, "sites": [["V", "8c", 0.1469, 0.129, 0.0916], ["O", "8c", 0.0299, 0.7267, 0.1196], ["O", "8c", 0.1925, 0.5071, 0.3641]], "relaxed_in": "r²SCAN+U (U = 1 eV on V)", "starting_structure": "a calculated one from the Materials Project"}, "ground_state": {"method": "r²SCAN+U", "program": "dft", "energy_above_hull_meV_per_atom": 6, "magnetic_order": "ferromagnetic"}, "notes_on_the_results": {"notes": ["Of the 19.8 that the ions add to the mean permittivity, 4.94 comes from the vibration at 289 cm⁻¹ (kinetic energy 62% O and 38% V), 1.92 from that at 157 cm⁻¹ (99% O) and 1.87 from that at 329 cm⁻¹ (75% O and 25% V). The polar vibrations' mean frequency, weighted by what each adds and taken over inverse squares, is 272 cm⁻¹.", "The lowest optical vibration's kinetic energy is 61% V and 39% O, and the highest one's 84% O and 16% V.", "Where the gap without exact exchange is narrow or closed, as it is here, HSE06's electronic permittivity can be far off.", "The structure's symmetry forbids piezoelectricity.", "A comparison in PBEsol, with a U of 2.4 eV on V, on the crystal relaxed again, gave no result. In PBEsol+U the least direct gap is only 0.29 eV, under our limit of 0.3 eV, below which the response to a field may not be converged. That relaxation, and any run in PBEsol with phonons or Berry phases, count in this record's times, but not in its values.", "The remaining notes are on the crystal's structure and ground state.", "The crystal lies 6 meV per atom above another structure of this formula, one from our own calculations in space group P2_1/c.", "The gap depends on the magnetic order: on the k-points of the final runs in r²SCAN+U, an order with opposed spins at +15.6 meV per V has a gap about 0.6 eV wider than the given order's."]}, "run_times": {"this_property": ["r²SCAN+U finite-difference Γ-point phonons with their ground state (24 atoms, 150 k-points, spin-polarised): 19 min on 16 vCPUs (AMD EPYC).", "r²SCAN+U single point with Berry-phase polarisation, 19 runs (24 atoms, 224 k-points, spin-polarised): 2.0 to 7.4 min each on 16 vCPUs (AMD EPYC), summing to 80 min.", "HSE06 single point (24 atoms, 36 k-points, spin-polarised): 3.9 min on 16 vCPUs (AMD EPYC).", "HSE06 DFPT permittivity and Born charges with their ground state (24 atoms, 36 k-points, 144-point k-mesh for the field's response in a reduced basis, 18-point k-mesh for the exact exchange in that response, spin-polarised): 2.5 h on 32 vCPUs (AMD EPYC).", "PBEsol+U single point, 4 runs (24 atoms, spin-polarised): from 10 s (24 k-points, light settings) to 14 s (36 k-points) on 4 vCPUs (AMD EPYC), summing to 48 s.", "PBEsol+U single point, 2 runs (24 atoms, spin-polarised): 17 s (192 k-points) and 17 s (150 k-points) on 16 vCPUs (AMD EPYC).", "PBEsol+U search for the lowest filling of the orbitals, 2 runs (24 atoms, 18 k-points, spin-polarised, light settings): 6 to 55 s each on 4 vCPUs (AMD EPYC).", "PBEsol+U relaxation (24 atoms, 72 k-points, spin-polarised, 8 steps): 27 s on 16 vCPUs (AMD EPYC).", "PBEsol+U single point with band energies, 2 runs (24 atoms, 150 k-points, spin-polarised): 12 s (bands at 4 k-points) and 33 s (bands at 120 k-points) on 16 vCPUs (AMD EPYC).", "Together these used 110 vCPU-hours."]}}